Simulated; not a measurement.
{"step": "CCHCHCHC* + O* → CCHCHCC* + OH*", "face": "Mo(110)", "about": "Part of a network of reactions for the thermal atomic layer deposition of Mo on itself. The slab was cut from the crystal at rev-vdW-DF2's lattice (a = 3.149 Å), and is 6.7 Å thick, with its lowest 50% of atoms held. In rev-vdW-DF2's tests of this slab with Cl, CO and an adatom, a finer k-mesh than the energies' moved an energy of adsorption by up to 0.03 eV (1.5%), a wider cell (where the site was the same) by 0.02 eV (0.8%), and more held layers by 0.02 eV (0.9%), where the percentages are of those energies' mean size. ", "method": "Plane-wave PAW DFT in our DFT code. rev-vdW-DF2 made the structures and vibrations, from starts that learned potentials proposed, and r²SCAN+rVV10, optB88-vdW and RPBE are single points on those structures. optB88-vdW is close kin to rev-vdW-DF2, so their agreement shows little, and RPBE has no dispersion, so it binds large fragments too weakly. A star marks what is adsorbed. Each fragment is alone in its cell on a clean face, where a film that grows is crowded and rough. Energies are electronic, with no zero-point energy unless they say so. The slab is Mo64, with its lowest 32 atoms held, in a cell of 1.12 nm² by 22.5 Å, with a dipole correction. Its k-mesh is 2×2 shifted for structures and 3×3 for energies, which are extrapolated from a Gaussian smearing of 0.2 eV. Each energy had a search for lower electronic states. rev-vdW-DF2's also tested for a magnet, and the other methods have spin only where it found one. Wavenumbers are with the slab held still, so by the reduced mass the stretch of a bond to one of its atoms is too low, by up to about half where that atom is much the lighter. Reactants and products are each at their lowest found, and apart, from runs that aren't among those timed here. Atoms count as bonded within 1.22 times the sum of their covalent radii plus 0.1 Å, and hollows of different stacking aren't told apart.", "search": "The learned potential PET-MAD began 18 scans and 40 guesses with the bonds half made, and refined the lowest, which it also tried at 24 other places. Another learned potential climbed from 32 copies of the lowest tops. DFT tried 3 of the lowest paths, and a lower one may exist. Moves between sites and conformers are taken to be faster than the step. One calculator jumped between all these structures, which is the likely cause of any warning on its trajectory's energy.", "known_errors": ["Against 15 barriers of small molecules on Ru, Rh, Ir and NiAl, derived from measurements (three are those of functionals that match molecular beams, one of them RPBE), the mean absolute error was 0.41 eV (46% of the mean size) in rev-vdW-DF2, 0.50 (55%) in r²SCAN+rVV10, 0.35 (39%) in optB88-vdW and 0.16 (18%) in RPBE. On average rev-vdW-DF2 put the 7 from the gas 0.56 eV (77%) too low, the 5 splittings on the surface 0.29 eV (31%) too low and the 3 recombinations 0.28 eV (22%) too high. In rev-vdW-DF2, 29 differences between them of over 0.2 eV (0.87 on average) were 58% off, and 86% had the right sign. So rev-vdW-DF2 missed our pass mark (0.2 eV and 25%, with differences under 50% off and 85% right in sign). RPBE met it. Trends between faces are barely tested. No measured case had a halogen, a precursor or a large ligand, or was on Mo or a silicide.", "A random 162 steps were searched again on PET-MAD alone, about three times as hard and from another seed. In rev-vdW-DF2 its top was over 0.1 eV lower (about 14% of a typical barrier) in 24, and that much higher in 11. Only 10 of the lower ones were converged saddles that lead to the products, and those were at most 0.5 eV lower.", "As a test of the program alone, VASP made r²SCAN+rVV10 single points on the same structures for 1099 steps of smaller fragments without spin. Its barriers differed from our DFT code's by a mean 0.004 eV (0.6% of their mean size), and by at most 0.03."], "outcome": "The top is a saddle that was converged on DFT's forces, with a negative curvature along its mode. DFT relaxations from its two sides gave the structures before and after it. Those could stop at 0.05 eV/Å, so either may be a shelf and no true minimum.", "top_above_the_reactants_eV": {"rev-vdW-DF2": 1.69, "r²SCAN+rVV10": 1.77, "optB88-vdW": 1.82, "RPBE": 1.85, "range": "0.16 eV, 9% of their mean size (0.13 eV without RPBE)"}, "reaction_energy_eV": {"rev-vdW-DF2": 0.72, "r²SCAN+rVV10": 0.68, "optB88-vdW": 0.79, "RPBE": 0.81, "range": "0.13 eV, 17% of their mean size (0.11 eV without RPBE)", "signs": "agree"}, "rates": {"about": "By transition-state theory, at kT/h over the highest in free energy of the top and the two sides, with no tunnelling, diffusion or count of equivalent paths. Where two fragments meet, a constant is per site, and is to be multiplied by both coverages. The adsorbate's atoms vibrate harmonically on a rigid slab, with imaginary modes and those under 50 cm⁻¹ raised to that, which understates the entropy of what is loosely bound.", "°C": [200, 300, 400], "forward": {"rev-vdW-DF2_zero_point_change_to_the_top_eV": -0.16, "rev-vdW-DF2_prefactor_over_the_top_at_300_°C_per_s": "5.1e+12", "log10_rate_constant_per_s": {"rev-vdW-DF2": [-3.6, -0.7, 1.3], "r²SCAN+rVV10": [-4.5, -1.4, 0.7], "optB88-vdW": [-5.1, -1.9, 0.3], "RPBE": [-5.4, -2.2, 0.1], "range": [1.8, 1.5, 1.2], "range_without_RPBE": [1.5, 1.2, 1.0]}}, "backward": {"rev-vdW-DF2_zero_point_change_to_the_top_eV": -0.14, "rev-vdW-DF2_prefactor_over_the_top_at_300_°C_per_s": "4.1e+12", "log10_rate_constant_per_s": {"rev-vdW-DF2": [3.8, 5.4, 6.4], "r²SCAN+rVV10": [2.5, 4.3, 5.6], "optB88-vdW": [3.1, 4.8, 6.0], "RPBE": [3.0, 4.7, 5.9], "range": [1.3, 1.1, 0.8], "range_without_RPBE": [1.3, 1.1, 0.8]}}}, "in_rev-vdW-DF2": {"apart": {"CCHCHCHC*": "C to 3 Mo (×2); C to 1 Mo (×2)", "O*": "O to 3 Mo", "CCHCHCC*": "C to 3 Mo (×3); C to 1 Mo (×2)", "OH*": "O to 3 Mo"}, "along_the_path": {"before": {"eV_against_the_top_on_the_structures_mesh": -1.3, "parting_C2–H3_Å": 1.13, "forming_H3–O9_Å": 2.35, "bonded": "C to 3 Mo (×2); C to 2 Mo; H to 1 Mo; C to 1 Mo (×2); O to 3 Mo"}, "top": {"eV_against_the_top_on_the_structures_mesh": 0.0, "parting_C2–H3_Å": 1.66, "forming_H3–O9_Å": 1.3, "bonded": "C to 3 Mo (×2); C to 2 Mo; H to 1 Mo; C to 1 Mo (×2); O to 3 Mo"}, "after": {"eV_against_the_top_on_the_structures_mesh": -0.72, "parting_C2–H3_Å": 3.24, "forming_H3–O9_Å": 0.97, "bonded": "C to 3 Mo (×3); C to 1 Mo (×2); O to 3 Mo"}}, "at_the_top": {"bonds_to_the_slab_Å": {"C1–Mo(s)": [2.08, 2.09, 2.18], "C2–Mo(s)": [2.22, 2.29], "H3–Mo(s)": [1.93], "C4–Mo(s)": [2.48], "C6–Mo(s)": [2.43], "C8–Mo(s)": [2.01, 2.18, 2.19], "O9–Mo(s)": [2.11, 2.13, 2.21]}, "own_bonds_Å": {"C1–C2": 1.43, "C2–C4": 1.44, "C4–H5": 1.1, "C4–C6": 1.44, "C6–H7": 1.09, "C6–C8": 1.41}, "bader_charge_e": -2.9, "bader_charges_e": {"C1": -0.82, "C2": -0.42, "H3": 0.35, "C4": -0.12, "H5": 0.06, "C6": -0.11, "H7": 0.05, "C8": -0.8, "O9": -1.08}, "work_function_eV": {"clean": 4.84, "with_it": 4.66}, "d_band_centre_of_the_bonded_atoms_when_clean_eV": -0.21, "largest_move_of_a_slab_atom_Å": 0.17, "wavenumbers_cm-1": "1543i 195 239 299 318 343 357 378 433 438 446 504 520 602 723 756 820 936 970 1066 1173 1209 1330 1368 1496 3032 3046", "structure_Å": "C1 0.00 0.00 1.32; C2 -0.80 1.11 1.74; H3 -2.46 0.96 1.81; C4 -0.23 2.27 2.38; H5 0.66 2.17 3.02; C6 -0.96 3.50 2.33; H7 -0.79 4.29 3.07; C8 -2.02 3.55 1.40; O9 -3.68 0.79 1.42; Mo(s) -1.29 -0.93 -0.02; Mo(s) 1.48 -0.88 0.13; Mo(s) 0.57 1.72 0.10; Mo(s) -2.23 1.81 0.09; Mo(s) -0.43 4.27 0.09; Mo(s) -3.26 4.40 0.07; Mo(s) -3.99 -0.81 0.08; Mo(s) -5.00 1.79 0.07"}}, "run_times": ["a search for a fragment's poses with the learned potential PET-MAD (72 atoms): 267 s on 16 vCPUs (AMD EPYC).", "a search for a step's saddles with the learned potential PET-MAD (73 atoms): 855 s on 16 vCPUs (AMD EPYC).", "rev-vdW-DF2 search for a saddle and its ends in our DFT code, with the learned potential PET-MAD choosing the steps (73 atoms): 1,039 s on 16 vCPUs (AMD EPYC).", "rev-vdW-DF2 relaxation of a slab in our DFT code (64 atoms): 29 s on 16 vCPUs (AMD EPYC).", "rev-vdW-DF2 single point on a slab in our DFT code, with a search for lower electronic states, 3 runs (64 to 73 atoms): 19 to 354 s each on 16 vCPUs (AMD EPYC).", "r²SCAN+rVV10 single point on a slab in our DFT code, with a search for lower electronic states, 2 runs (64 to 73 atoms): 123 to 216 s each on 16 vCPUs (AMD EPYC).", "optB88-vdW single point on a slab in our DFT code, with a search for lower electronic states, 2 runs (64 to 73 atoms): 37 to 79 s each on 16 vCPUs (AMD EPYC).", "RPBE single point on a slab in our DFT code, with a search for lower electronic states, 2 runs (64 to 73 atoms): 32 to 66 s each on 16 vCPUs (AMD EPYC).", "searches for saddles and their ends with a learned potential, and not DFT (73 atoms): 20 s on one shared H100.", "rev-vdW-DF2 force constants of an adsorbate by finite differences in our DFT code, 2 runs (73 atoms): 439 to 530 s each on 16 vCPUs (AMD EPYC)."]}